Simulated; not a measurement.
{"material": "amorphous Ti₀.₉Al₀.₁O₁.₉₅ on monolayer MoS₂", "family": "amorphous insulators on monolayer channels", "design": {"channel": "MoS2", "host": "Ti", "guest": "Al", "share": 0.1, "nitrogen": 0}, "what": "one periodic stack of amorphous Ti₀.₉Al₀.₁O₁.₉₅ and monolayer MoS₂, with two interfaces", "formula": "Al4Mo12Ti36H8O82S24", "method": "A stack is periodic, with one perfect trigonal prismatic sheet of 12 formula units between the two faces of a film of the insulator. The film was melted and quenched alone by the learned potential PET-MAD, with every mass set to 25 u, and four hydrogens on each face, which extra anions balance (two H₂O in an oxide). Restraints kept it within 21 Å, the anions apart, and each hydrogen on an anion near its face. That potential, with D3's dispersion, laid the sheet on the film and set the stack's height. Then r²SCAN+rVV10 relaxed its atoms for up to about eight steps at Γ, and r²SCAN at one other k-point lined up the sheet and the film's middle by the potentials at their atoms. The insulator's edges are medians over 6 cells of the glass alone, which PET-MAD quenched and r²SCAN relaxed. They are from PBE0 with 1/ε∞ of exact exchange, in one snapshot of PET-MAD's zero-point and 300 K vibrations. The sheet is cut from the 2H crystal, as r²SCAN+rVV10 relaxes that. Its edges are the free sheet's in HSE06, each moved as spin–orbit coupling moves r²SCAN's. The code is our DFT code, but for the crystal, the spin–orbit shifts and the glass's ε∞, which are VASP's.", "check_against_measurements": {"summary": "This method failed its check, against 20 barriers for holes by photoemission on MoS₂ and WS₂ of one or more layers. A change of insulator was 1.31 eV off (root mean square), where 0.5 was allowed and predicting no change gives 1.28. The values were 1.0 eV off, and the worst, one each of TiO₂ and ZnO, 2.5 eV. Three changes of channel on silica were 0.95 eV off, against 0.57. Six conduction edges by internal photoemission were from 0.4 eV too low to 1.4 eV too high. These figures are from before hydrogen was tethered to the anions in the melt. The channel's gap, which the barrier for electrons subtracts, is unchecked, as are the density, the permittivity and the bonds.", "properties": {}}, "caveats": ["The barriers rest on the dipoles of the film's faces, which the potential and the assumed amount of hydrogen set, and the standard errors leave that out. The potential feels no long-range field, and nothing keeps a film unpolarised. So a stack's barriers are for the film's middle, between faces whose own can differ by 2 eV. An insulator that is grown on a sheet may meet it quite differently, and its screening of the sheet's gap isn't included.", "A stack has a gap if r²SCAN gives it over 0.3 eV at its one k-point. The others are averaged in, and the mean is unsound if they are the majority.", "By our own rule, a cell is partly crystallised if its cations' strongest Bragg peak is over half a perfect crystal's. Glassy ones have 0.15 to 0.4 of it, and some lie between.", "The hybrid's gaps of these glasses can miss those of real films by about 2 eV either way. Silica's is 9.9 eV against a measured 8.9 (Afanas'ev and Stesmans, 2000).", "The quick quench leaves defects in some films, such as molecules of water, or silicon with under four anions."], "against_photoemission": "This very pair wasn't compared. In the check's TiO₂ on monolayer MoS₂, the barrier for holes is within 0.1 eV of one group's measured value. In the check's TiO₂ on multilayer MoS₂, the barrier for holes is 2.49 eV above one group's measured value. Those two groups' measurements conflict by about 2.5 eV, once the calculated change with thickness is allowed for. This design may miss by another amount.", "this_stack": {"electron_barrier_ev": 0.442, "hole_barrier_ev": 2.221, "r2scan_gap_at_one_k_point_ev": 1.614}, "mean_of_all_stacks": {"electron_barrier_ev": 0.378, "hole_barrier_ev": 2.288, "percent_with_a_gap": 100.0}, "partly_crystallised": false, "strongest_bragg_peak_of_the_cations": 0.216, "closest_pair_across_without_hydrogen": {"atoms": "S–O", "angstrom": 2.94}, "hydrogens_on_no_anion": 0, "quench_ps": 13.8, "structure_from_learned_potential": {"lattice_angstrom": [[11.0, 0.0, 0.0], [-5.5, 9.526, 0.0], [0.0, 0.0, 23.885]], "sites_fractional": [["Mo", 0.1679, 0.6608, 0.0647], ["S", 0.8365, 0.3294, 0.0001], ["S", 0.8337, 0.3284, 0.1304], ["Mo", 0.3356, 0.9955, 0.0639], ["S", 0.0014, 0.6609, 0.9997], ["S", 0.0019, 0.6629, 0.1298], ["Mo", 0.1687, 0.1623, 0.0648], ["S", 0.8347, 0.8276, 0.9994], ["S", 0.8351, 0.8285, 0.1297], ["Mo", 0.3365, 0.4945, 0.0659], ["S", 0.0022, 0.1625, 0.9999], ["S", 0.0016, 0.1602, 0.1303], ["Mo", 0.5027, 0.8278, 0.0632], ["S", 0.1694, 0.4928, 0.0021], ["S", 0.169, 0.4955, 0.1309], ["Mo", 0.5025, 0.3285, 0.065], ["S", 0.1682, 0.9957, 0.9993], ["S", 0.1691, 0.9961, 0.1292], ["Mo", 0.6682, 0.661, 0.0647], ["S", 0.336, 0.3291, 0.0002], ["S", 0.3356, 0.3273, 0.1304], ["Mo", 0.8357, 0.9948, 0.0644], ["S", 0.5012, 0.6592, 0.9994], ["S", 0.5031, 0.6638, 0.1298], ["Mo", 0.6689, 0.1624, 0.0645], ["S", 0.3339, 0.8271, 0.9988], ["S", 0.3364, 0.8283, 0.1275], ["Mo", 0.8347, 0.495, 0.065], ["S", 0.5031, 0.163, 0.9994], ["S", 0.5016, 0.1609, 0.1297], ["Mo", 0.0015, 0.8284, 0.0645], ["S", 0.6687, 0.4948, 0.9995], ["S", 0.6685, 0.4953, 0.1301], ["Mo", 0.0011, 0.3272, 0.066], ["S", 0.67, 0.9963, 0.9991], ["S", 0.6693, 0.9953, 0.1285], ["O", 0.3222, 0.5944, 0.6247], ["O", 0.4503, 0.7886, 0.3488], ["O", 0.1472, 0.5679, 0.8903], ["O", 0.8677, 0.749, 0.6118], ["O", 0.9654, 0.6799, 0.5085], ["O", 0.7221, 0.4982, 0.3182], ["O", 0.7262, 0.9256, 0.4545], ["Ti", 0.6842, 0.3284, 0.3411], ["O", 0.6861, 0.1039, 0.3805], ["Ti", 0.3223, 0.7117, 0.495], ["Ti", 0.3623, 0.4595, 0.4479], ["O", 0.7559, 0.8593, 0.6969], ["Ti", 0.431, 0.0245, 0.5251], ["Al", 0.9112, 0.0306, 0.4858], ["Ti", 0.1382, 0.2401, 0.3659], ["O", 0.4535, 0.2733, 0.7619], ["O", 0.461, 0.6661, 0.461], ["Ti", 0.0524, 0.4783, 0.3195], ["Ti", 0.5699, 0.3535, 0.454], ["O", 0.5553, 0.9323, 0.6497], ["O", 0.0794, 0.1475, 0.8072], ["O", 0.2499, 0.9854, 0.5079], ["Ti", 0.0878, 0.7371, 0.2759], ["Ti", 0.067, 0.3422, 0.5054], ["O", 0.6479, 0.564, 0.7978], ["O", 0.641, 0.1361, 0.7316], ["Ti", 0.0859, 0.8498, 0.4644], ["O", 0.7512, 0.041, 0.2857], ["O", 0.7738, 0.6105, 0.7011], ["Ti", 0.2647, 0.7166, 0.6335], ["O", 0.2219, 0.8655, 0.2323], ["Ti", 0.3943, 0.8187, 0.7939], ["Ti", 0.7052, 0.7071, 0.658], ["O", 0.4484, 0.1779, 0.5665], ["O", 0.9925, 0.9358, 0.4613], ["Al", 0.3408, 0.0993, 0.3667], ["O", 0.738, 0.7119, 0.5009], ["O", 0.0616, 0.3073, 0.3128], ["Al", 0.0487, 0.5684, 0.8325], ["O", 0.5155, 0.5432, 0.6878], ["O", 0.8519, 0.9766, 0.5569], ["O", 0.5982, 0.9941, 0.5349], ["O", 0.1816, 0.7013, 0.4519], ["O", 0.4277, 0.8838, 0.4526], ["O", 0.5798, 0.318, 0.6685], ["O", 0.1277, 0.9657, 0.7427], ["O", 0.871, 0.1779, 0.4767], ["Ti", 0.8557, 0.1603, 0.3371], ["O", 0.2383, 0.1653, 0.342], ["O", 0.6121, 0.5216, 0.593], ["O", 0.0289, 0.474, 0.3974], ["O", 0.307, 0.7811, 0.7057], ["O", 0.6844, 0.4302, 0.5158], ["O", 0.9082, 0.3588, 0.6826], ["Ti", 0.4456, 0.5254, 0.6175], ["O", 0.4087, 0.7771, 0.8646], ["O", 0.5945, 0.7356, 0.6008], ["Ti", 0.9828, 0.1125, 0.6057], ["O", 0.0753, 0.5887, 0.6275], ["O", 0.1922, 0.7193, 0.7989], ["O", 0.3505, 0.4804, 0.3694], ["Al", 0.1584, 0.0127, 0.6666], ["O", 0.7107, 0.7397, 0.3708], ["O", 0.3746, 0.2974, 0.4775], ["O", 0.1638, 0.322, 0.4357], ["Ti", 0.6819, 0.0753, 0.4603], ["O", 0.7428, 0.4037, 0.7613], ["O", 0.085, 0.1713, 0.5206], ["Ti", 0.9153, 0.3838, 0.6092], ["O", 0.2187, 0.9372, 0.403], ["O", 0.9424, 0.684, 0.4049], ["Ti", 0.6258, 0.3393, 0.5946], ["O", 0.5589, 0.8616, 0.7636], ["Ti", 0.7952, 0.6231, 0.5475], ["O", 0.3964, 0.9859, 0.3376], ["Ti", 0.8322, 0.304, 0.752], ["O", 0.5555, 0.1516, 0.473], ["O", 0.2509, 0.5558, 0.277], ["O", 0.8851, 0.8441, 0.7919], ["O", 0.0049, 0.5526, 0.2593], ["O", 0.3742, 0.9854, 0.7814], ["O", 0.0282, 0.3046, 0.5854], ["O", 0.0348, 0.0761, 0.6791], ["O", 0.8564, 0.3345, 0.322], ["O", 0.4841, 0.9064, 0.2401], ["O", 0.8509, 0.1059, 0.7536], ["O", 0.2494, 0.5057, 0.5056], ["Ti", 0.5675, 0.0159, 0.3026], ["O", 0.9702, 0.4384, 0.5111], ["Ti", 0.665, 0.9352, 0.5944], ["Ti", 0.843, 0.6621, 0.7885], ["O", 0.3288, 0.809, 0.559], ["O", 0.951, 0.7785, 0.2938], ["Ti", 0.2688, 0.1873, 0.5469], ["O", 0.5406, 0.6282, 0.2673], ["O", 0.1664, 0.6965, 0.3371], ["O", 0.9591, 0.1006, 0.379], ["O", 0.1193, 0.8291, 0.6545], ["O", 0.9714, 0.3998, 0.8012], ["O", 0.3387, 0.0623, 0.673], ["O", 0.1437, 0.0608, 0.5962], ["O", 0.8324, 0.5061, 0.6056], ["Ti", 0.9656, 0.0173, 0.7572], ["Ti", 0.9408, 0.5256, 0.4472], ["Ti", 0.6492, 0.7326, 0.4429], ["O", 0.7326, 0.2571, 0.5889], ["O", 0.3292, 0.3444, 0.5889], ["Ti", 0.1724, 0.8273, 0.737], ["Ti", 0.4205, 0.6267, 0.3185], ["O", 0.9954, 0.6703, 0.7352], ["O", 0.7586, 0.4014, 0.418], ["Ti", 0.5978, 0.4466, 0.7403], ["Ti", 0.3091, 0.8285, 0.3868], ["Ti", 0.6822, 0.99, 0.7133], ["O", 0.5053, 0.252, 0.3817], ["Ti", 0.826, 0.6754, 0.348], ["O", 0.5607, 0.5111, 0.4344], ["O", 0.8148, 0.0793, 0.6389], ["Ti", 0.4829, 0.1585, 0.717], ["O", 0.9267, 0.6251, 0.8439], ["Ti", 0.9491, 0.6571, 0.6571], ["O", 0.6003, 0.1876, 0.286], ["H", 0.2425, 0.5069, 0.2423], ["H", 0.6149, 0.704, 0.2467], ["H", 0.5433, 0.9204, 0.208], ["H", 0.3187, 0.8824, 0.2307], ["H", 0.0644, 0.2263, 0.8114], ["H", 0.3188, 0.7049, 0.8818], ["H", 0.3429, 0.0253, 0.81], ["H", 0.1391, 0.4794, 0.8996]]}, "structure_after_r2scan": {"lattice_angstrom": [[11.0, 0.0, 0.0], [-5.5, 9.526, 0.0], [0.0, 0.0, 23.885]], "sites_fractional": [["Mo", 0.1574, 0.631, 0.0632], ["S", 0.8254, 0.2984, 0.9984], ["S", 0.8232, 0.2976, 0.1295], ["Mo", 0.3242, 0.9644, 0.0626], ["S", 0.991, 0.6307, 0.9978], ["S", 0.9917, 0.633, 0.1285], ["Mo", 0.1579, 0.1318, 0.0629], ["S", 0.8242, 0.7975, 0.9974], ["S", 0.8247, 0.7976, 0.1284], ["Mo", 0.3257, 0.4643, 0.064], ["S", 0.9909, 0.1319, 0.9979], ["S", 0.9911, 0.1295, 0.1291], ["Mo", 0.4907, 0.7971, 0.0622], ["S", 0.1575, 0.4618, 0.0001], ["S", 0.1583, 0.4648, 0.1295], ["Mo", 0.4914, 0.2977, 0.0635], ["S", 0.1577, 0.9651, 0.9971], ["S", 0.1577, 0.9655, 0.1276], ["Mo", 0.6579, 0.6311, 0.0631], ["S", 0.3255, 0.2987, 0.998], ["S", 0.3246, 0.297, 0.129], ["Mo", 0.8251, 0.9642, 0.063], ["S", 0.4905, 0.6297, 0.9974], ["S", 0.4922, 0.6326, 0.1285], ["Mo", 0.6577, 0.1316, 0.0633], ["S", 0.3231, 0.7967, 0.9971], ["S", 0.3248, 0.7973, 0.1271], ["Mo", 0.8248, 0.4649, 0.0637], ["S", 0.4916, 0.1317, 0.9977], ["S", 0.4902, 0.1301, 0.1287], ["Mo", 0.9911, 0.7981, 0.0627], ["S", 0.6583, 0.4642, 0.998], ["S", 0.6578, 0.4649, 0.129], ["Mo", 0.99, 0.2964, 0.0646], ["S", 0.6584, 0.9652, 0.9976], ["S", 0.6577, 0.9638, 0.1276], ["O", 0.314, 0.5986, 0.6238], ["O", 0.4508, 0.7904, 0.351], ["O", 0.1483, 0.5806, 0.8912], ["O", 0.8727, 0.759, 0.6102], ["O", 0.9726, 0.6891, 0.509], ["O", 0.7284, 0.5092, 0.319], ["O", 0.7294, 0.9327, 0.4575], ["Ti", 0.6888, 0.3386, 0.3414], ["O", 0.6908, 0.1116, 0.3821], ["Ti", 0.3286, 0.7196, 0.4961], ["Ti", 0.3654, 0.4668, 0.4473], ["O", 0.7381, 0.8704, 0.6832], ["Ti", 0.438, 0.0352, 0.5271], ["Al", 0.9122, 0.0355, 0.49], ["Ti", 0.1411, 0.2479, 0.3663], ["O", 0.4548, 0.2839, 0.7619], ["O", 0.4639, 0.6723, 0.4604], ["Ti", 0.056, 0.4856, 0.319], ["Ti", 0.5724, 0.3609, 0.4542], ["O", 0.5593, 0.9596, 0.652], ["O", 0.093, 0.1542, 0.8149], ["O", 0.255, 0.997, 0.5093], ["Ti", 0.0935, 0.7464, 0.2768], ["Ti", 0.0717, 0.3498, 0.5064], ["O", 0.6375, 0.5801, 0.7941], ["O", 0.6602, 0.164, 0.7363], ["Ti", 0.0917, 0.8594, 0.4656], ["O", 0.7543, 0.0501, 0.2862], ["O", 0.7694, 0.6239, 0.6989], ["Ti", 0.2608, 0.7237, 0.6329], ["O", 0.2291, 0.8724, 0.2331], ["Ti", 0.3946, 0.8026, 0.7828], ["Ti", 0.7028, 0.7139, 0.6512], ["O", 0.4533, 0.1887, 0.5672], ["O", 0.9963, 0.944, 0.464], ["Al", 0.3452, 0.1061, 0.3682], ["O", 0.7429, 0.7192, 0.5009], ["O", 0.0643, 0.3149, 0.3132], ["Al", 0.049, 0.5915, 0.8365], ["O", 0.5068, 0.5496, 0.6852], ["O", 0.8543, 0.9853, 0.5615], ["O", 0.603, 0.0047, 0.5375], ["O", 0.1882, 0.7074, 0.4523], ["O", 0.4337, 0.8915, 0.4542], ["O", 0.5853, 0.3302, 0.6703], ["O", 0.1407, 0.9809, 0.7447], ["O", 0.8747, 0.1841, 0.479], ["Ti", 0.8595, 0.169, 0.3381], ["O", 0.2414, 0.1714, 0.3444], ["O", 0.6155, 0.5359, 0.5934], ["O", 0.0331, 0.4795, 0.3977], ["O", 0.3003, 0.7695, 0.7094], ["O", 0.6865, 0.4399, 0.5163], ["O", 0.913, 0.3822, 0.6841], ["Ti", 0.4408, 0.5337, 0.6141], ["O", 0.3853, 0.6848, 0.8353], ["O", 0.582, 0.7416, 0.5971], ["Ti", 0.986, 0.1234, 0.6084], ["O", 0.0742, 0.6009, 0.6252], ["O", 0.1911, 0.7512, 0.8064], ["O", 0.3485, 0.4855, 0.3692], ["Al", 0.1661, 0.0222, 0.6678], ["O", 0.7231, 0.7537, 0.3725], ["O", 0.3785, 0.3042, 0.4772], ["O", 0.166, 0.3278, 0.437], ["Ti", 0.6857, 0.0825, 0.4619], ["O", 0.747, 0.4383, 0.7631], ["O", 0.0869, 0.178, 0.5227], ["Ti", 0.9163, 0.3917, 0.6097], ["O", 0.2236, 0.9438, 0.4043], ["O", 0.9502, 0.6925, 0.4062], ["Ti", 0.6282, 0.3514, 0.5962], ["O", 0.5739, 0.8878, 0.7643], ["Ti", 0.8025, 0.6305, 0.5464], ["O", 0.4039, 0.9942, 0.3404], ["Ti", 0.834, 0.3409, 0.7537], ["O", 0.5593, 0.1593, 0.474], ["O", 0.252, 0.5623, 0.2752], ["O", 0.8838, 0.8513, 0.7859], ["O", 0.0072, 0.5611, 0.2604], ["O", 0.39, 0.9906, 0.7782], ["O", 0.0342, 0.3171, 0.5866], ["O", 0.04, 0.0831, 0.681], ["O", 0.859, 0.3425, 0.3229], ["O", 0.4859, 0.9097, 0.2417], ["O", 0.8643, 0.1059, 0.7553], ["O", 0.2553, 0.5127, 0.5068], ["Ti", 0.5725, 0.0255, 0.3025], ["O", 0.9745, 0.4468, 0.5112], ["Ti", 0.6651, 0.9452, 0.6001], ["Ti", 0.8341, 0.6656, 0.7877], ["O", 0.3313, 0.8174, 0.5602], ["O", 0.9597, 0.7913, 0.2963], ["Ti", 0.2705, 0.1911, 0.5466], ["O", 0.5486, 0.6422, 0.2699], ["O", 0.1702, 0.7034, 0.3379], ["O", 0.962, 0.1082, 0.3793], ["O", 0.1251, 0.8383, 0.6567], ["O", 0.9718, 0.4237, 0.8036], ["O", 0.3477, 0.0744, 0.6735], ["O", 0.1497, 0.0702, 0.5978], ["O", 0.8327, 0.5149, 0.6065], ["Ti", 0.9847, 0.0321, 0.761], ["Ti", 0.9468, 0.5327, 0.4469], ["Ti", 0.654, 0.741, 0.4433], ["O", 0.7343, 0.2678, 0.5892], ["O", 0.333, 0.3523, 0.5876], ["Ti", 0.1743, 0.836, 0.7417], ["Ti", 0.4183, 0.6313, 0.3177], ["O", 0.9933, 0.6795, 0.736], ["O", 0.7628, 0.4093, 0.4185], ["Ti", 0.5861, 0.462, 0.7372], ["Ti", 0.3145, 0.8343, 0.388], ["Ti", 0.701, 0.0181, 0.7152], ["O", 0.5098, 0.2599, 0.3822], ["Ti", 0.8347, 0.6858, 0.3495], ["O", 0.5633, 0.5185, 0.4337], ["O", 0.8238, 0.1053, 0.6412], ["Ti", 0.4876, 0.1679, 0.7199], ["O", 0.9174, 0.6369, 0.8453], ["Ti", 0.9496, 0.6687, 0.6579], ["O", 0.6045, 0.1963, 0.2864], ["H", 0.2428, 0.5233, 0.2381], ["H", 0.6297, 0.7249, 0.2553], ["H", 0.5418, 0.9194, 0.2088], ["H", 0.3253, 0.8868, 0.2305], ["H", 0.0784, 0.2328, 0.8205], ["H", 0.3005, 0.639, 0.8603], ["H", 0.3617, 0.0203, 0.8114], ["H", 0.1203, 0.49, 0.9067]]}, "definitions": "The barrier for holes is the channel's valence edge less the insulator's, and that for electrons is the insulator's conduction edge less the channel's. By our own rule, the glass's valence edge passes over one filled level for every 20 anions, which in oxides usually puts it 0.2 to 0.7 eV under the highest, and with nitrogen can put it further. Its conduction edge passes over up to as many empty levels that are spread over fewer than ten atoms.", "run_times": ["r²SCAN and HSE06 on the channel in our DFT code, 2 runs (3 to 12 atoms): 8 to 30 s each on 16 vCPUs (AMD EPYC, Intel Xeon).", "melt, quench and vibrations of the glass with PET-MAD, 6 runs (106 atoms): 2,330 to 3,290 s each on 4 vCPUs (AMD EPYC).", "r²SCAN relaxation of the glass in our DFT code, 6 runs (106 atoms): 191 to 702 s each on 16 vCPUs (AMD EPYC, Intel Xeon).", "levels of the glass in our DFT code, once with HSE06 and twice with dielectric-dependent PBE0, 6 runs (106 atoms): 245 to 395 s each on 16 vCPUs (AMD EPYC).", "melt and quench of the film with PET-MAD, 16 runs (130 atoms): 1,498 to 1,637 s each on 4 vCPUs (AMD EPYC).", "relaxation of the sheet on the film with PET-MAD and D3, 16 runs (166 atoms): 417 to 901 s each on 4 vCPUs (AMD EPYC).", "r²SCAN+rVV10 relaxation of the stack in our DFT code, 16 runs (166 atoms): 62 to 197 s each on 16 vCPUs (AMD EPYC, Intel Xeon)."]}